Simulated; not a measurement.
{"material": "Hf0.5Zr0.5O2 with Ba on 6.25% of the cation sites and Ta on 12.5% of the cation sites, stress-free", "series": ["Hf0.5Zr0.5O2 with 2 X on cation sites and 4 Ta on cation sites, in a cell of 32 formula units, stress-free: the element X changes", "Hf0.5Zr0.5O2 with n Ba on cation sites and 2n Ta on cation sites, in a cell of 32 formula units, stress-free: the number n changes", "Fluorite oxides with 2 Ba on cation sites and 4 Ta on cation sites, in a cell of 32 formula units, stress-free: the host changes"], "method": "Plane-wave PAW DFT in our DFT code, with static nuclei, in a neutral periodic cell of 32 formula units, Hf13Zr13Ta4Ba2O64. Structures were searched with the learned potential PET-MAD, which also proposed the steps, and relaxed on r²SCAN+rVV10's forces at the k-point (¼, ¼, ¼). Values in r²SCAN, PBEsol and LDA are each relaxed again in that functional, on its own lattice, and HSE06's are single points on the r²SCAN+rVV10 structures. Energies, gaps and charges are taken on four k-points that include Γ, after a search for lower electronic states, which also tries spin in the main method, and in the others if the gap is narrow. A gap is between the last filled and the first empty level there, a defect's included. The smooth cutoff is centred at 570 eV, or 510 eV in HSE06. The cell's edges are free and its angles held. The polar phase's long axis is a, its polar and spacer layers alternate along b, and its polar axis is c. Space groups are those of the pure oxides. The starting state was tested for a plateau by relaxing its atoms further, towards 0.001 eV/Å, and then its cell if they moved, and any fall of over 0.5 meV per formula unit was kept. The reversed states and any minimum on a route weren't tested so. The cations are in one fixed quasi-random arrangement. Coordinations are Hoppe's effective ones, with their weighted bond lengths. The dopants' and vacancies' sites aren't searched again in the reversed state, so it can differ in energy. Uniform reversal is a climbing elastic band on which the rows of anions along c are held in step, as is the ions' net shift along a and b. The atoms are otherwise free. A barrier is its top over the starting state. That top wasn't tested for a second unstable direction, so a lower way may lie beside it. The polarisation is half the charge that a reversal moves along c, by Berry phases. Those phases, and the images' and the reversed state's energies, are at (¼, ¼, ¼). The steepest slope is the field along c at which the band's own path would run downhill throughout. Nothing is relaxed in a field, so it only estimates the intrinsic coercive field. Real films switch by nuclei and moving walls, at lower fields. The free path holds no atoms, and its barrier depends on the cell's size. It was searched with PET-MAD, on which its way between the saddles rests. The other methods have only the saddle that is highest in the main one.", "known_errors": ["The checks against measurements give mean differences, for r²SCAN+rVV10 unless another method is named. Our marks were set beforehand. A value's is in brackets, and changes between compositions or stresses have to be within 50% of their size, with 80% going the right way.", "The polarisation by the tetragonal route, against spontaneous ones inferred from Y-doped HfO2 films: 12% off on 3 values (mark 20%). This met our marks.", "That polarisation, against √3 times the remanent one of (111) HfO2 films with Ce, Y or Zr: 2.1 times as large on 5 values (mark 20%); the changes are 46% off; 2 of 2 go the right way. This missed our marks. A remanent value counts only the part of a film that is polar and switches.", "The steepest slope of a uniform reversal's energy against its polarisation, on the route where it's least, against the coercive fields along c of (111) HfO2 films with Ce, Y or Zr: 7.7 times as large on 5 values (mark 50%). This missed our marks. Films switch by nuclei and moving walls.", "Barriers have no measured values. Other dopants weren't checked, nor the effects of vacancies or strain.", "VASP's r²SCAN+rVV10 differs by 4% on 22 barriers (of 74 meV per formula unit on average).", "In undoped crystals, on 24 barriers (of 106 meV per formula unit on average), the differences from the RPA are 5% for r²SCAN+rVV10, 7% for r²SCAN, 5% for PBEsol, 9% for LDA and 12% for HSE06.", "The free path is searched twice, the second time harder, and the lower sound one is kept. ", "Our DFT code warns that the Berry phases' mesh is coarse, but 2×2×4 k-points changed 15 polarisations by 0.3% at most.", "Another quasi-random arrangement of the dopants changed 48 uniform barriers by 11% on average, and 37 meV per formula unit at most."], "doubts": ["Some of these results are doubtful; see the notes after them."], "starting_state": {"r²SCAN+rVV10": {"a_b_c_A": [5.287, 5.079, 5.086], "volume_per_cation_site_A3": 34.14, "by_element": {"Ta": {"coordination": 6.5, "bond_A": 2.043, "bader_charge_e": 3.03}, "Hf": {"coordination": 6.6, "bond_A": 2.132, "bader_charge_e": 2.73}, "Zr": {"coordination": 6.6, "bond_A": 2.145, "bader_charge_e": 2.68}, "Ba": {"coordination": 6.8, "bond_A": 2.508, "bader_charge_e": 1.53}, "O": {"coordination": 3.2, "bond_A": 2.124, "bader_charge_e": -1.34}}, "mean_anion_shifts_from_fluorite_A": {"tetragonal_along_a": 0.368, "polar_along_c": 0.298, "antipolar_along_c": 0.302}}, "gap_eV": {"r²SCAN+rVV10": 3.53, "HSE06": 4.6}}, "uniform_reversal": {"by the tetragonal structure": {"motion": "The threefold oxygens go back through their fluorite sites, and the same layers end polar.", "barrier_meV_per_formula_unit": {"r²SCAN+rVV10": 41.8, "r²SCAN": 36.7, "PBEsol": 37.3, "LDA": 40.9, "HSE06": 33.4}, "polarisation_uC_per_cm2": {"r²SCAN+rVV10": 53.2, "r²SCAN": 48.0, "PBEsol": 53.2, "LDA": 56.6}, "steepest_slope_as_a_field_there_and_back_MV_per_cm": {"r²SCAN+rVV10": [12.5, 13.6], "r²SCAN": [10.2, 14.0], "PBEsol": [10.9, 13.2], "LDA": [13.2, 13.9]}, "reversed_state's_energy_meV_per_formula_unit": {"r²SCAN+rVV10": -16.9, "r²SCAN": -19.0, "PBEsol": -15.4, "LDA": -14.2}, "r²SCAN+rVV10": {"band": "It began as a straight one by the undistorted tetragonal structure, since a band by way of the relaxed tetragonal minimum was higher.", "anions'_mean_travel_against_the_cations_A": 0.59, "effective_charge_of_an_anion_over_that_travel_e": -1.92, "images": {"charge_switched_uC_per_cm2": [0.0, 6.1, 12.3, 20.1, 29.9, 39.8, 52.6, 65.6, 75.0, 83.9, 92.1, 99.1, 106.3], "energy_meV_per_formula_unit": [0.0, 7.6, 23.8, 35.5, 41.9, 37.7, 28.7, 38.9, 29.1, 6.2, -10.5, -16.9], "largest_force_left_eV_per_A": 0.04}}, "top": {"r²SCAN+rVV10": {"a_b_c_A": [5.282, 5.097, 5.123], "volume_per_cation_site_A3": 34.48, "by_element": {"Ta": {"coordination": 5.9, "bond_A": 2.019, "bader_charge_e": 3.03}, "Hf": {"coordination": 6.2, "bond_A": 2.119, "bader_charge_e": 2.73}, "Zr": {"coordination": 6.1, "bond_A": 2.135, "bader_charge_e": 2.69}, "Ba": {"coordination": 7.5, "bond_A": 2.526, "bader_charge_e": 1.54}, "O": {"coordination": 3.0, "bond_A": 2.114, "bader_charge_e": -1.34}}, "mean_anion_shifts_from_fluorite_A": {"tetragonal_along_a": 0.321, "polar_along_c": 0.126, "antipolar_along_c": 0.105}}, "gap_eV": {"r²SCAN+rVV10": 3.79, "HSE06": 4.89}}}, "with the layers changing roles": {"motion": "The spacer layers turn polar as the polar ones turn into spacers. Halfway is the Pbcn structure, or the tetragonal one where the antipolar shift vanishes.", "barrier_meV_per_formula_unit": {"r²SCAN+rVV10": 63.9, "PBEsol": 62.0, "HSE06": 20.5}, "HSE06_along_the_band": {"about": "The r²SCAN+rVV10 top is image 4, where the start is 0. HSE06 was run on each inner image whose r²SCAN+rVV10 energy over the start is positive and exceeds 80% of HSE06's at that top, and its highest counts as its top. Its own path wasn't relaxed.", "energy_by_image_meV_per_formula_unit": {"1": 1.7, "2": 14.5, "3": 20.5, "4": 12.1, "5": 1.0, "6": -10.9, "7": -10.5, "8": -10.7, "9": -10.6, "10": -7.7}}, "another_way": "In r²SCAN+rVV10 this band keeps an antipolar shift halfway, as the Pbcn structure does. A second band to the same state, begun by the tetragonal structure, has a barrier of 49.6 meV per formula unit. So this route's other values aren't for the lowest way to that state.", "polarisation_uC_per_cm2": {"r²SCAN+rVV10": 48.8, "r²SCAN": 46.1, "PBEsol": 49.1, "LDA": 52.1}, "steepest_slope_as_a_field_there_and_back_MV_per_cm": {"r²SCAN+rVV10": [11.5, 9.9], "r²SCAN": [7.8, 6.5], "PBEsol": [11.1, 9.3]}, "reversed_state's_energy_meV_per_formula_unit": {"r²SCAN+rVV10": -5.1, "r²SCAN": -10.7, "PBEsol": -5.7, "LDA": 0.1}, "no_field": "In LDA the band takes another way, or is too irregular for one.", "antipolar_shift_near_halfway_A": {"r²SCAN+rVV10": 0.38, "r²SCAN": 0.38, "PBEsol": 0.37, "LDA": 0.03}, "r²SCAN+rVV10": {"anions'_mean_travel_against_the_cations_A": 0.539, "effective_charge_of_an_anion_over_that_travel_e": -1.93, "images": {"charge_switched_uC_per_cm2": [0.0, 9.8, 20.5, 30.7, 40.9, 47.7, 54.4, 59.6, 64.5, 71.4, 80.0, 88.8, 97.5], "energy_meV_per_formula_unit": [0.0, 11.3, 36.5, 56.8, 64.0, 62.7, 57.6, 54.0, 44.7, 31.8, 20.3, 4.7, -5.1], "largest_force_left_eV_per_A": 0.04}}, "top": {"r²SCAN+rVV10": {"a_b_c_A": [5.617, 5.039, 5.167], "volume_per_cation_site_A3": 36.56, "by_element": {"Ta": {"coordination": 5.7, "bond_A": 1.996, "bader_charge_e": 3.04}, "Hf": {"coordination": 5.8, "bond_A": 2.09, "bader_charge_e": 2.73}, "Zr": {"coordination": 5.6, "bond_A": 2.093, "bader_charge_e": 2.68}, "Ba": {"coordination": 6.4, "bond_A": 2.516, "bader_charge_e": 1.55}, "O": {"coordination": 2.7, "bond_A": 2.078, "bader_charge_e": -1.34}}, "mean_anion_shifts_from_fluorite_A": {"tetragonal_along_a": 0.516, "polar_along_c": 0.087, "antipolar_along_c": 0.344}}, "gap_eV": {"r²SCAN+rVV10": 3.79, "HSE06": 4.86}}}, "across the cation planes": {"motion": "The threefold oxygens go on through a plane of cations, by the Pbcm structure. That moves charge the opposite way to the other two routes.", "barrier_meV_per_formula_unit": {"r²SCAN+rVV10": 88.6, "r²SCAN": 96.8, "PBEsol": 88.2, "LDA": 87.8, "HSE06": 108.5}, "polarisation_uC_per_cm2": {"r²SCAN+rVV10": 63.7, "r²SCAN": 66.4, "PBEsol": 64.0, "LDA": 62.8}, "steepest_slope_as_a_field_there_and_back_MV_per_cm": {"r²SCAN+rVV10": [13.2, 15.5], "r²SCAN": [13.3, 16.1], "PBEsol": [13.8, 15.8], "LDA": [15.0, 16.4]}, "reversed_state's_energy_meV_per_formula_unit": {"r²SCAN+rVV10": 2.2, "r²SCAN": 2.9, "PBEsol": 2.7, "LDA": 2.5}, "r²SCAN+rVV10": {"anions'_mean_travel_against_the_cations_A": 0.656, "effective_charge_of_an_anion_over_that_travel_e": -2.07, "images": {"charge_switched_uC_per_cm2": [0.0, 7.8, 18.2, 30.8, 46.2, 62.4, 84.2, 99.9, 111.1, 121.8, 127.4], "energy_meV_per_formula_unit": [0.0, 8.8, 67.3, 85.6, 88.7, 75.8, 64.9, 40.4, 10.6, 2.2], "largest_force_left_eV_per_A": 0.03}}, "top": {"r²SCAN+rVV10": {"a_b_c_A": [5.315, 4.954, 5.134], "volume_per_cation_site_A3": 33.79, "by_element": {"Ta": {"coordination": 5.9, "bond_A": 2.011, "bader_charge_e": 3.0}, "Hf": {"coordination": 6.3, "bond_A": 2.121, "bader_charge_e": 2.71}, "Zr": {"coordination": 6.2, "bond_A": 2.134, "bader_charge_e": 2.67}, "Ba": {"coordination": 7.1, "bond_A": 2.575, "bader_charge_e": 1.54}, "O": {"coordination": 2.9, "bond_A": 2.102, "bader_charge_e": -1.33}}, "mean_anion_shifts_from_fluorite_A": {"tetragonal_along_a": 0.369, "polar_along_c": 0.631, "antipolar_along_c": 0.626}}, "gap_eV": {"r²SCAN+rVV10": 3.75, "HSE06": 4.81}}}}, "easiest_uniform_route": {"r²SCAN+rVV10": "by the tetragonal structure", "PBEsol": "by the tetragonal structure", "HSE06": "with the layers changing roles", "note": "r²SCAN+rVV10 counts the second band with the layers changing roles. The other methods have only the first bands."}, "lowest_free_path_found": {"search": "PET-MAD relaxed 14 paths, towards 3 reversed states. The one that was kept, by its r²SCAN+rVV10 top, began as the route by the tetragonal structure, taken as a moving front. It has 4 high summits in PET-MAD, of which r²SCAN+rVV10 refined 3. No path began from the second, lower band with the layers changing roles, which might have led to a lower one.", "barrier_meV_per_formula_unit": {"r²SCAN+rVV10": 17.4, "r²SCAN": 6.5, "PBEsol": 17.8, "HSE06": 3.5}, "r²SCAN+rVV10": {"barrier_eV_per_cell": 0.56, "barrier_over_the_lowest_uniform_one": 0.42, "rows_of_oxygen_at_the_top": {"under a fifth of the way": 0, "on their way": 8, "over four fifths of the way": 0}}, "top": {"r²SCAN+rVV10": {"a_b_c_A": [5.32, 5.111, 5.127], "volume_per_cation_site_A3": 34.85, "by_element": {"Ta": {"coordination": 5.9, "bond_A": 2.005, "bader_charge_e": 3.02}, "Hf": {"coordination": 6.1, "bond_A": 2.113, "bader_charge_e": 2.73}, "Zr": {"coordination": 5.9, "bond_A": 2.117, "bader_charge_e": 2.68}, "Ba": {"coordination": 7.8, "bond_A": 2.575, "bader_charge_e": 1.55}, "O": {"coordination": 2.8, "bond_A": 2.1, "bader_charge_e": -1.34}}, "mean_anion_shifts_from_fluorite_A": {"tetragonal_along_a": 0.348, "polar_along_c": 0.037, "antipolar_along_c": 0.084}}, "gap_eV": {"r²SCAN+rVV10": 4.07, "HSE06": 5.19}}}, "changes": {"from": "Hf0.5Zr0.5O2, stress-free", "the barrier to uniform reversal by the tetragonal structure, in meV per formula unit": {"r²SCAN+rVV10": -20.4, "r²SCAN": -24.4, "PBEsol": -21.9, "LDA": -16.0, "HSE06": -26.0, "methods_agree_on_the_sign": "yes"}, "the barrier to uniform reversal with the layers changing roles, in meV per formula unit": {"r²SCAN+rVV10": -34.4, "PBEsol": -35.3, "HSE06": -33.8, "methods_agree_on_the_sign": "yes among these, but there is no value in LDA"}, "the barrier to uniform reversal across the cation planes, in meV per formula unit": {"r²SCAN+rVV10": -59.6, "r²SCAN": -65.0, "PBEsol": -64.2, "LDA": -60.5, "HSE06": -73.0, "methods_agree_on_the_sign": "yes"}, "the barrier on the lowest free path found, in meV per formula unit": {"r²SCAN+rVV10": -39.4, "r²SCAN": -54.9, "PBEsol": -38.5, "methods_agree_on_the_sign": "yes among these, but there is no value in LDA", "note": "The two paths lead to different reversed states, by different routes, which the methods can rank differently."}, "the polarisation that reverses by the tetragonal structure, in μC/cm²": {"r²SCAN+rVV10": -0.6, "r²SCAN": -4.0, "PBEsol": -1.3, "LDA": -0.1, "methods_agree_on_the_sign": "too close to tell"}, "the polarisation that reverses across the cation planes, in μC/cm²": {"r²SCAN+rVV10": -3.6, "r²SCAN": -2.1, "PBEsol": -3.0, "LDA": -3.9, "methods_agree_on_the_sign": "yes"}}, "r²SCAN+rVV10_structure_at_the_top_by_the_tetragonal_structure": {"cell_A": [[10.564, 0.0, 0.0], [0.0, 10.194, 0.0], [0.0, 0.0, 10.246]], "fractional_positions": {"Ta": "0.0111 0.0050 0.0167; 0.5140 0.5137 0.5155; 0.4838 0.7421 0.7621; 0.7400 0.5092 0.2516", "Hf": "0.0050 0.0004 0.5057; 0.9833 0.2435 0.7629; 0.0041 0.4956 0.5120; 0.9876 0.7417 0.2564; 0.2461 0.2404 0.5212; 0.2426 0.7503 0.5121; 0.4834 0.2439 0.7545; 0.4959 0.4990 0.0031; 0.4958 0.7556 0.2641; 0.7407 0.0114 0.7597; 0.7532 0.2526 0.0073; 0.7590 0.2395 0.5046; 0.7546 0.7535 0.0078", "Zr": "0.9938 0.2471 0.2655; 0.0073 0.5020 0.0094; 0.9922 0.7410 0.7584; 0.2474 0.0052 0.2643; 0.2418 0.0008 0.7608; 0.2609 0.2447 0.0118; 0.2381 0.4919 0.7674; 0.2572 0.7456 0.0149; 0.5107 0.0109 0.0097; 0.5043 0.9997 0.5103; 0.7435 0.9950 0.2620; 0.7421 0.4987 0.7595; 0.7614 0.7453 0.5095", "Ba": "0.2529 0.5047 0.2708; 0.4997 0.2590 0.2718", "O": "0.1461 0.1327 0.1356; 0.1021 0.1235 0.3865; 0.1347 0.1249 0.6413; 0.0923 0.1243 0.8901; 0.0748 0.3791 0.1482; 0.1379 0.3678 0.4269; 0.0699 0.3921 0.6711; 0.1547 0.3843 0.9126; 0.1210 0.6533 0.1266; 0.0885 0.6419 0.4019; 0.1511 0.6241 0.6378; 0.1000 0.6278 0.8818; 0.0773 0.9008 0.1578; 0.1539 0.8859 0.4049; 0.0859 0.8789 0.6506; 0.1708 0.8948 0.9153; 0.3828 0.0966 0.1281; 0.3447 0.1215 0.4006; 0.3926 0.0993 0.6414; 0.3518 0.1188 0.8814; 0.3593 0.3703 0.1155; 0.3992 0.3824 0.4730; 0.3064 0.3233 0.6916; 0.4103 0.3700 0.8904; 0.4151 0.6369 0.1190; 0.3800 0.6455 0.4164; 0.4087 0.5993 0.6527; 0.3475 0.6259 0.8778; 0.3263 0.8486 0.1672; 0.4026 0.8838 0.3954; 0.3317 0.8417 0.6648; 0.4235 0.8598 0.8986; 0.6608 0.1232 0.1277; 0.6273 0.1066 0.4030; 0.6408 0.1371 0.6434; 0.5997 0.1437 0.8877; 0.6099 0.4264 0.1422; 0.6655 0.3924 0.4098; 0.5761 0.3955 0.6569; 0.6583 0.3944 0.9034; 0.6627 0.6592 0.1562; 0.6027 0.6109 0.3755; 0.6437 0.6317 0.6322; 0.5943 0.6455 0.8852; 0.5829 0.8959 0.1562; 0.6500 0.8605 0.3959; 0.5754 0.8781 0.6648; 0.6741 0.9000 0.9102; 0.9054 0.1094 0.1338; 0.8607 0.1131 0.3867; 0.8907 0.1126 0.6387; 0.8485 0.1203 0.8890; 0.8264 0.3522 0.1677; 0.9033 0.3585 0.4082; 0.8270 0.3547 0.6558; 0.9017 0.3663 0.9019; 0.8873 0.5978 0.1452; 0.8471 0.6138 0.3830; 0.8946 0.6151 0.6358; 0.8474 0.6267 0.8854; 0.8393 0.8539 0.1546; 0.9037 0.8626 0.4021; 0.8299 0.8613 0.6588; 0.9277 0.8696 0.9133"}}, "notes_on_the_results": {"doubts": ["In LDA the band with the layers changing roles settled on another way than in r²SCAN+rVV10, so its top (47.5 meV per formula unit) isn't counted as this route's barrier.", "In LDA no saddle was found near the free path's top, so it has no value there.", "On the free path HSE06 has only a point at the r²SCAN+rVV10 top, and is much lower there. Its own top may lie elsewhere on that path and be higher.", "The free path's top lies at 0.21 eV a cell in PET-MAD and 0.56 in r²SCAN+rVV10, where an atom has moved 0.32 Å from the path. So the search is a poor guide here, and it wasn't tested that this saddle still joins the two states."]}, "run_times": ["tighter r²SCAN+rVV10 relaxations of the phases in our DFT code, 14 runs (96 atoms): 64 to 102 s each on 8 vCPUs (AMD EPYC 9755).", "one route's r²SCAN+rVV10 relaxations and elastic bands in our DFT code, with starts and steps from PET-MAD, 5 runs (96 atoms): 773 to 1,453 s each on 8 vCPUs (AMD EPYC 9755).", "a search for paths with PET-MAD, and its r²SCAN+rVV10 saddles in our DFT code, 2 runs (96 atoms): 1,688 to 2,254 s each on 16 vCPUs (AMD EPYC 9755, Intel Xeon 6975P-C).", "r²SCAN+rVV10 single points in our DFT code, with a search for lower electronic states and Bader charges (96 atoms): 1,861 s on 8 vCPUs (AMD EPYC 9755).", "the phases, bands and saddle relaxed again in r²SCAN, in our DFT code, with steps from PET-MAD (96 atoms): 2,437 s on 8 vCPUs (AMD EPYC 9755).", "tighter r²SCAN relaxations of the phases in our DFT code (96 atoms): 279 s on 8 vCPUs (AMD EPYC 9755).", "r²SCAN single points in our DFT code, with a search for lower electronic states (96 atoms): 735 s on 8 vCPUs (AMD EPYC 9755).", "the phases, bands and saddle relaxed again in PBEsol, in our DFT code, with steps from PET-MAD (96 atoms): 1,669 s on 8 vCPUs (AMD EPYC 9755).", "tighter PBEsol relaxations of the phases in our DFT code (96 atoms): 202 s on 8 vCPUs (AMD EPYC 9755).", "PBEsol single points in our DFT code, with a search for lower electronic states (96 atoms): 205 s on 8 vCPUs (AMD EPYC 9755).", "the phases, bands and saddle relaxed again in LDA, in our DFT code, with steps from PET-MAD (96 atoms): 2,504 s on 8 vCPUs (AMD EPYC 9755).", "tighter LDA relaxations of the phases in our DFT code (96 atoms): 139 s on 8 vCPUs (AMD EPYC 9755).", "LDA single points in our DFT code, with a search for lower electronic states (96 atoms): 140 s on 8 vCPUs (Intel Xeon 6975P-C).", "HSE06 single points in our DFT code, with a search for lower electronic states, 2 runs (96 atoms): 72 to 87 s each on one H100.", "r²SCAN+rVV10 single points in our DFT code, with a search for lower electronic states and Berry phases (96 atoms): 2,654 s on 8 vCPUs (AMD EPYC 9755).", "r²SCAN single points in our DFT code, with a search for lower electronic states and Berry phases (96 atoms): 2,905 s on 8 vCPUs (AMD EPYC 9755).", "PBEsol single points in our DFT code, with a search for lower electronic states and Berry phases (96 atoms): 648 s on 8 vCPUs (AMD EPYC 9755).", "LDA single points in our DFT code, with a search for lower electronic states and Berry phases (96 atoms): 600 s on 8 vCPUs (AMD EPYC 9755).", "r²SCAN+rVV10 single points in our DFT code, with a search for lower electronic states, 3 runs (96 atoms): 199 to 286 s each on 8 vCPUs (AMD EPYC 9755)."]}